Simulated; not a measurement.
{"formula": "Rb2SiAs2", "space_group": "Ibam", "property": "relaxed structure and formation energy", "method": {"name": "r²SCAN+rVV10", "program": "dft", "known_error": "On compounds with a large volume per atom in our tests, it missed measured formation enthalpies by 0.06 eV per atom and volumes by 1.7% on average. Its competing phases and elements may have used any of our builds. Put on one zero, their energies agreed within 0.13 meV per atom in nine of ten, but about one magnetic run in fifty ended in another state."}, "notes": ["A learned potential took the relaxation's first steps, and DFT finished it. No distortion of lower symmetry was looked for, except any that an order of spins or orbitals brings, so the crystal may be unstable against one.", "The hull is built from a list of measured and predicted phases of these elements, in the same method. Most of those were relaxed by a learned potential and then loosely by DFT, which in a few left the potential's cell as it was.", "The formation energy is relative to bcc Rb, diamond Si and grey As.", "Our list of phases has no other structure of this formula, so none was compared.", "The gap in r²SCAN+rVV10 is typically 20 to 30% too narrow, by our tests."], "values": {"formation_energy_eV_per_atom": -0.584, "energy_above_hull_meV_per_atom": 0, "cohesive_energy_eV_per_atom": 3.1, "band_gap_eV": 1.31, "gap_is_direct": false, "least_direct_gap_eV": 1.82, "density_g_per_cm3": 3.66, "volume_Å3_per_atom": 31.66, "magnetic_order": "none", "dimensions_of_bonding": 3, "is_polar": false, "nearest_neighbours_Å": {"Si–As": 2.38, "Rb–As": 3.5}, "neighbours": {"Rb": "6 As at 3.50 to 3.67 Å and 2 Si at 3.53 Å", "Si": "4 As at 2.38 Å [SiAs₄ tetrahedron, angles 96 to 121°]", "As": "2 Si at 2.38 Å (84° apart) and 6 Rb at 3.50 to 3.67 Å"}, "shortest_distances_of_other_pairs_Å": {"Si–Si": 3.19, "Rb–Rb": 3.95}, "lowest_mixture_of_other_formulas": [{"formula": "Rb5SiAs3", "space_group": "Pnma", "share_of_atoms": 0.54, "formation_energy_eV_per_atom": -0.576, "structure_is_from": "the Materials Project"}, {"formula": "RbSi3As3", "space_group": "Pbam", "share_of_atoms": 0.327, "formation_energy_eV_per_atom": -0.329, "structure_is_by_analogy": true}, {"formula": "Rb2As3", "space_group": "Fmmm", "share_of_atoms": 0.133, "formation_energy_eV_per_atom": -0.538, "structure_is_from": "the Materials Project"}], "energy_above_that_mixture_meV_per_atom": -93}, "structure": {"cell": {"a": 7.221, "b": 13.758, "c": 6.374}, "sites": [["Rb", "8j", 0.1618, 0.3549, 0], ["Si", "4a", 0, 0, 0.25], ["As", "8j", 0.162, 0.0966, 0]], "relaxed_in": "r²SCAN+rVV10", "before_relaxation": {"source": "a calculated one from the Materials Project", "space_group": "Ibam", "cell": {"a": 7.305, "b": 13.888, "c": 6.414}, "sites": [["Rb", "8j", 0.1647, 0.3551, 0], ["Si", "4a", 0, 0, 0.25], ["As", "8j", 0.1606, 0.0954, 0]]}}, "notes_on_the_results": {"notes": ["Through its 4 As, Si shares edges with 2 Si. That count leaves out Rb.", "The relaxed crystal is itself among the listed phases, one from the Materials Project, and the Materials Project or the COD lists a sample in its space group.", "No moments survive from a start with parallel spins.", "The band gap is indirect, from the zone-boundary point k = (0, 1, 0) to a point near k = (0, 0, 0.56). The least direct gap lies at a point near k = (0, 0, 0.56). Here k is in the reciprocal axes of the conventional cell."]}, "run_times": {"relaxation_and_ground_state": ["r²SCAN+rVV10 single point, 2 runs (10 atoms): 8 s (135 k-points) and 12 s (32 k-points, spin-polarised) on 4 vCPUs (AMD EPYC).", "r²SCAN+rVV10 relaxation (10 atoms, 32 k-points, 5 steps): 9 s on 4 vCPUs (AMD EPYC).", "r²SCAN+rVV10 single point with band energies (10 atoms, 32 k-points, bands at 61 k-points): 7 s on 16 vCPUs (AMD EPYC).", "r²SCAN+rVV10 single point with band energies (10 atoms, 32 k-points, bands at 16 k-points): 6 s on 4 vCPUs (AMD EPYC).", "Together these used 4.2 vCPU-minutes."]}}